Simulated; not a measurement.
{"subject": "β-Ga₂O₃ with Mo on 8.33% of the Ga sites (3.2×10²¹ cm⁻³)", "series": ["Dopants on 8.33% of the Ga sites of β-Ga₂O₃ (3.2×10²¹ cm⁻³)", "Mo on Ga in β-Ga₂O₃"], "host": {"name": "β-Ga₂O₃", "space_group": "C2/m", "conventional_vectors_ang": {"a": [12.256, 0.0, 0.005], "b": [0.0, 3.04, 0.0], "c": [-1.389, 0.0, 5.641]}, "about": "Its lattice was relaxed beforehand in our DFT code, with r²SCAN.", "conduction_edge_at": "Γ", "valence_edge_at": "a point 0.70 Å⁻¹ from Γ"}, "cell": {"about": "One neutral dopant in a periodic cell with the undoped lattice, so the dopants form an ordered array, all of them substitutional, with no pairs, clusters or compensating defects. It doesn't show whether so much can be dissolved, or how much of it would be active in a real sample. In particular, one neutral dopant can't form a negative DX centre by taking another's electron.", "formula": "Ga11O18Mo", "nearest_dopants_apart_ang": 5.8, "vectors_ang": [[-1.389, 0.0, 5.641], [6.128, 4.56, 0.002], [-6.128, 4.56, -0.002]]}, "structure": {"method": "r²SCAN in VASP 6.6.1 (our patched build), on a k-mesh of 4×4×4, shifted off Γ, with our own optimiser. PBEsol first relaxed 9 starts with no symmetry in a cell of 60 atoms: the dopant on each of the 2 distinct sites, and on the best one or two, with its neighbours moved out or in, with a bond broken in either of two ways, and shaken. r²SCAN then relaxed the lowest few there, each with the symmetry that it nearly had, and the best once more with no symmetry and a bond stretched. That search was repeated in a cell of 30 atoms, where free electrons cost more, and its best form, if new, was tried too. The lowest, and up to five others that might be lower at this concentration, were then relaxed in this cell. A form with less symmetry is taken only if it's lower by about 0.03 eV. In r²SCAN, a dopant whose valence differs from the replaced atom's began with a moment, and unless one is given lost it, or was lower without it. A hybrid's own relaxation, which wasn't run, might trap a carrier that this leaves free.", "known_error": "The search can miss a lower form for a dopant with two or more spare electrons. ", "site": "Ga 4i, beside 6 O", "point_group": "m", "keeps_the_site's_symmetry": true, "dopant's_move_ang": 0.03, "bonds_ang": ["O 2.058", "O 2.072", "O 2.072", "O 2.097", "O 2.128", "O 2.128"], "moment_bohr_magnetons": 3.0, "the_replaced_atom's_bonds_ang": ["O 1.938", "O 1.945", "O 1.945", "O 2.012", "O 2.073", "O 2.073"], "atoms_near_the_dopant_ang": ["Mo 0.000 0.000 0.000", "O 2.013 0.000 0.425", "O -0.420 1.625 1.215", "O -0.421 -1.625 1.215", "O -1.970 0.000 -0.718", "O 0.164 1.599 -1.394", "O 0.164 -1.599 -1.394"]}, "lattice_strain": {"method": "r²SCAN in VASP 6.6.1 (our patched build): the doped cell's stress, less the undoped cell's and corrected for the plane waves' cutoff and the forces left on its atoms, over the host's stiffness. This is the strain that would free the cell, to first order, averaged over the dopant's orientations. It includes the free carriers' own effect. The bands below are at the undoped lattice, and the gap's further change is the undoped host's under this strain, in r²SCAN.", "known_error": "Against measured lattices, for 17 dopants in Si, Ge, diamond, GaAs, GaSb and two oxides, the median error in the strain over the dopants' density was 0.25 Å³, or 9%, with every sign right, which passed our check. In those oxides, Nb's in SrTiO₃ was 1% too large, and Sn's in In₂O₃ 37% too small. It has no layered host.", "mean_linear_strain_percent": 0.764, "by_axis_percent": {"along a": 0.799, "along b": 1.026, "normal to a and b": 0.467}, "linear_strain_over_the_dopants'_density_ang3": 2.41, "gap's_further_change_eV": -0.177}, "bands": {"method": "Each method is a self-consistent run in VASP 6.6.1 (our patched build) on the structure above, with a Gaussian smearing of 0.08 eV and no spin–orbit coupling. Our own script unfolds its orbitals by projecting them on the host's Bloch states. A doped cell's band edge is where most of the weight of the host's edge state has gone, so the dopant's own states may lie in the gap beyond it. Where the dopant splits degenerate states, an edge or valley is the mean of those that fold onto one k-point of the cell. Changes are from the same cell with no dopant, and an edge's own shift is against the mean potential at the cores of the host's atoms beyond the dopant's neighbours. A share on an atom is that of the weight within all the atoms' spheres. Carriers count as free where over half of their orbital (or 35%, if that gives a whole number of them) lies on the host's few states nearest the edge, or nearly all on its nearest dozen, and the edge itself holds some. Two filled orbitals that share one such state evenly count as one. The plane waves reach 430 eV, with the PAW files Ga_d_GW, Mo_sv and O_GW. The array folds host states near the conduction edge onto each other, and the dopant's self-consistent potential mixes them. The scattering potential is the root-mean-square matrix element between those that first become nearly level, about 1.74 eV from the edge and 0.87 Å⁻¹ apart, times the cell's volume. Where a second band is nearly level at the same wavevector, the mean includes the element with it too, which may be zero by symmetry. In the Born approximation the rate of scattering between them goes as its square. It isn't a mobility, and says nothing of scattering between other states. It's left out where the dopant mixes them strongly with further levels. Levels are from the doped cell's valence edge, and their ranges are over the k-points that were run. The dopant's own are the states with over a quarter of their weight on it, within the energies that were looked at.", "known_error": "Which of a dopant's carriers are bound, and its own levels, weren't checked against measurements, and one dopant in a cell can't be a mixture of charge states. Mo on 6.25% of In₂O₃'s In sites has no free electrons here in HSE06, though measured Mo-doped films have 2 to 5×10²⁰ cm⁻³. In our tests on F in ZnO and Al in Si, a cutoff of 620 eV with finer grids moved the meta-GGAs' change of gap, Fermi level and mass by at most 1%. For Al in 54 atoms of Si, a finer k-mesh moved HSE06's by 3%, 1% and under 1%. The array's shape matters. For 147 dopants in two shapes of cell, scaled to one concentration, r²SCAN's change of gap differed by a median of 0.012 eV (28% of it), and for one in ten by over 0.04 eV, or more than its own size. ", "HSE06, a screened hybrid": {"k_mesh": "3×3×3, through Γ", "spin": "It was started with a moment, and the array's moments are all parallel. An edge's level is the two spins' mean.", "outcome": "It gives no free carriers.", "moment_bohr_magnetons": {"cell": 3.0, "in_the_dopant's_sphere": 2.55, "in_its_neighbours'": 0.09}, "undoped_gap_eV": 4.151, "gap_change_eV": 0.319, "conduction_edge": {"shift_eV": 0.246, "weight_kept_percent": 93, "on_the_dopant_percent": 1.9, "minority_spin_over_majority_eV": 0.035}, "valence_edge": {"shift_eV": -0.073, "weight_kept_percent": 96, "on_the_dopant_percent": 0.3, "minority_spin_over_majority_eV": 0.057}, "gap_between_the_cell's_filled_and_empty_bands_at_the_k_points_run_eV": 1.619, "conduction_band_at_the_level_that_one_electron_for_each_dopant_would_reach": {"slope_over_the_undoped_band's": 0.91, "with_only_the_seven_nearest_put_down_to_the_array": 0.91, "with_the_array's_own_slowing": 0.88, "weight_kept_percent": 88, "on_the_dopant_percent": 5.9, "mostly_in_its_shell": "d", "on_the_replaced_atom_when_undoped_percent": 4.1}, "scattering_potential_for_electrons_eV_ang3": 23.0, "impurity_bands_in_the_gap": [{"spin": "majority", "mean_eV": 2.39, "range_eV": [2.23, 2.5], "filled_percent": 100, "on_the_dopant_percent": 81, "on_its_neighbours_percent": 10, "can_hold_electrons": 1}, {"spin": "majority", "mean_eV": 2.74, "range_eV": [2.63, 2.83], "filled_percent": 100, "on_the_dopant_percent": 78, "on_its_neighbours_percent": 15, "can_hold_electrons": 2}], "dopant's_own_levels": [{"shell": "d", "lies": "in the gap", "spin": "majority", "mean_eV": 2.62, "range_eV": [2.23, 2.83], "filled_percent": 100, "on_the_dopant_percent": 79}, {"shell": "d", "lies": "in the conduction band", "spin": "minority", "mean_eV": 6.91, "range_eV": [6.57, 7.17], "filled_percent": 0, "on_the_dopant_percent": 74}, {"shell": "d", "lies": "in the conduction band", "spin": "majority", "mean_eV": 7.8, "range_eV": [7.51, 8.06], "filled_percent": 0, "on_the_dopant_percent": 42}], "energies_looked_at_eV": [-1.1, 8.0], "notes": ["The cell's own gap is narrower than that between these edges, since other states lie between them."]}, "r²SCAN, a meta-GGA": {"k_mesh": "6×6×6, shifted off Γ", "spin": "It was started with a moment, and the array's moments are all parallel. An edge's level is the two spins' mean.", "outcome": "It gives no free carriers.", "moment_bohr_magnetons": {"cell": 3.0, "in_the_dopant's_sphere": 2.51, "in_its_neighbours'": 0.12}, "undoped_gap_eV": 2.965, "gap_change_eV": 0.325, "conduction_edge": {"shift_eV": 0.249, "weight_kept_percent": 91, "on_the_dopant_percent": 3.0, "minority_spin_over_majority_eV": 0.036}, "valence_edge": {"shift_eV": -0.076, "weight_kept_percent": 96, "on_the_dopant_percent": 0.3, "minority_spin_over_majority_eV": 0.044}, "gap_between_the_cell's_filled_and_empty_bands_at_the_k_points_run_eV": 0.432, "conduction_band_at_the_level_that_one_electron_for_each_dopant_would_reach": {"slope_over_the_undoped_band's": 0.9, "with_only_the_seven_nearest_put_down_to_the_array": 0.9, "with_the_array's_own_slowing": 0.87, "weight_kept_percent": 86, "on_the_dopant_percent": 7.2, "mostly_in_its_shell": "d", "on_the_replaced_atom_when_undoped_percent": 4.0}, "scattering_potential_for_electrons_eV_ang3": 23.0, "impurity_bands_in_the_gap": [{"spin": "majority", "mean_eV": 2.36, "range_eV": [2.21, 2.47], "filled_percent": 100, "on_the_dopant_percent": 82, "on_its_neighbours_percent": 9, "can_hold_electrons": 1}, {"spin": "majority", "mean_eV": 2.74, "range_eV": [2.62, 2.84], "filled_percent": 100, "on_the_dopant_percent": 79, "on_its_neighbours_percent": 14, "can_hold_electrons": 2}], "dopant's_own_levels": [{"shell": "d", "lies": "in the gap", "spin": "majority", "mean_eV": 2.61, "range_eV": [2.23, 2.84], "filled_percent": 100, "on_the_dopant_percent": 80}, {"shell": "d", "lies": "in the conduction band", "spin": "minority", "mean_eV": 5.57, "range_eV": [5.14, 5.99], "filled_percent": 0, "on_the_dopant_percent": 74}], "energies_looked_at_eV": [-1.2, 6.8], "notes": ["The cell's own gap is narrower than that between these edges, since other states lie between them."]}, "TASK, a meta-GGA made for band gaps": {"k_mesh": "6×6×6, shifted off Γ", "spin": "It was started with a moment, and the array's moments are all parallel. An edge's level is the two spins' mean.", "outcome": "It gives no free carriers.", "moment_bohr_magnetons": {"cell": 3.0, "in_the_dopant's_sphere": 2.64, "in_its_neighbours'": -0.02}, "undoped_gap_eV": 4.06, "gap_change_eV": 0.315, "conduction_edge": {"shift_eV": 0.238, "weight_kept_percent": 93, "on_the_dopant_percent": 1.7, "minority_spin_over_majority_eV": 0.091}, "valence_edge": {"shift_eV": -0.077, "weight_kept_percent": 96, "on_the_dopant_percent": 0.3, "minority_spin_over_majority_eV": 0.026}, "gap_between_the_cell's_filled_and_empty_bands_at_the_k_points_run_eV": 1.32, "conduction_band_at_the_level_that_one_electron_for_each_dopant_would_reach": {"slope_over_the_undoped_band's": 0.84, "with_only_the_seven_nearest_put_down_to_the_array": 0.83, "with_the_array's_own_slowing": 0.8, "weight_kept_percent": 79, "on_the_dopant_percent": 11.0, "mostly_in_its_shell": "d", "on_the_replaced_atom_when_undoped_percent": 4.1}, "scattering_potential_for_electrons_eV_ang3": 27.0, "impurity_bands_in_the_gap": [{"spin": "majority", "mean_eV": 2.54, "range_eV": [2.4, 2.65], "filled_percent": 100, "on_the_dopant_percent": 82, "on_its_neighbours_percent": 10, "can_hold_electrons": 1}, {"spin": "majority", "mean_eV": 2.94, "range_eV": [2.85, 3.01], "filled_percent": 100, "on_the_dopant_percent": 79, "on_its_neighbours_percent": 15, "can_hold_electrons": 2}], "dopant's_own_levels": [{"shell": "d", "lies": "in the gap", "spin": "majority", "mean_eV": 2.8, "range_eV": [2.42, 3.01], "filled_percent": 100, "on_the_dopant_percent": 80}, {"shell": "d", "lies": "in the conduction band", "spin": "minority", "mean_eV": 6.5, "range_eV": [6.15, 6.9], "filled_percent": 0, "on_the_dopant_percent": 77}, {"shell": "d", "lies": "in the conduction band", "spin": "majority", "mean_eV": 6.9, "range_eV": [6.18, 7.72], "filled_percent": 0, "on_the_dopant_percent": 53}], "energies_looked_at_eV": [-1.2, 7.9], "notes": ["The cell's own gap is narrower than that between these edges, since other states lie between them."]}, "LAK, a meta-GGA made for gaps and bonding": {"k_mesh": "6×6×6, shifted off Γ", "spin": "It was started with a moment, and the array's moments are all parallel. An edge's level is the two spins' mean.", "outcome": "It gives no free carriers.", "moment_bohr_magnetons": {"cell": 3.0, "in_the_dopant's_sphere": 2.54, "in_its_neighbours'": 0.14}, "undoped_gap_eV": 3.246, "gap_change_eV": 0.326, "conduction_edge": {"shift_eV": 0.252, "weight_kept_percent": 93, "on_the_dopant_percent": 2.3, "minority_spin_over_majority_eV": 0.042}, "valence_edge": {"shift_eV": -0.074, "weight_kept_percent": 96, "on_the_dopant_percent": 0.3, "minority_spin_over_majority_eV": 0.042}, "gap_between_the_cell's_filled_and_empty_bands_at_the_k_points_run_eV": 0.81, "conduction_band_at_the_level_that_one_electron_for_each_dopant_would_reach": {"slope_over_the_undoped_band's": 0.9, "with_only_the_seven_nearest_put_down_to_the_array": 0.89, "with_the_array's_own_slowing": 0.86, "weight_kept_percent": 86, "on_the_dopant_percent": 7.7, "mostly_in_its_shell": "d", "on_the_replaced_atom_when_undoped_percent": 4.0}, "scattering_potential_for_electrons_eV_ang3": 23.0, "impurity_bands_in_the_gap": [{"spin": "majority", "mean_eV": 2.26, "range_eV": [2.12, 2.37], "filled_percent": 100, "on_the_dopant_percent": 82, "on_its_neighbours_percent": 10, "can_hold_electrons": 1}, {"spin": "majority", "mean_eV": 2.65, "range_eV": [2.53, 2.74], "filled_percent": 100, "on_the_dopant_percent": 79, "on_its_neighbours_percent": 15, "can_hold_electrons": 2}], "dopant's_own_levels": [{"shell": "d", "lies": "in the gap", "spin": "majority", "mean_eV": 2.52, "range_eV": [2.14, 2.74], "filled_percent": 100, "on_the_dopant_percent": 80}, {"shell": "d", "lies": "in the conduction band", "spin": "minority", "mean_eV": 5.83, "range_eV": [5.4, 6.26], "filled_percent": 0, "on_the_dopant_percent": 75}, {"shell": "d", "lies": "in the conduction band", "spin": "majority", "mean_eV": 6.96, "range_eV": [5.99, 8.3], "filled_percent": 0, "on_the_dopant_percent": 40}], "energies_looked_at_eV": [-1.2, 7.1], "notes": ["The cell's own gap is narrower than that between these edges, since other states lie between them."]}, "agreement": "The methods agree on the number of free carriers. At the undoped lattice the gap widens in HSE06, r²SCAN, TASK and LAK."}, "run_times": ["PBEsol relaxation of a doped cell in VASP, 19 runs (30 to 60 atoms): 86 to 2,227 s each on 8 vCPUs (AMD EPYC, Intel Xeon).", "r²SCAN relaxation of a doped cell in VASP, 10 runs (30 to 60 atoms): 883 to 3,374 s each on 32 vCPUs (AMD EPYC).", "r²SCAN stress of the doped cell in VASP (30 atoms): 2,246 s on 32 vCPUs (Intel Xeon).", "r²SCAN stress of the undoped cell in VASP (30 atoms): 1,010 s on 16 vCPUs (AMD EPYC).", "r²SCAN bands of the doped cell in VASP (30 atoms): 766 s on 32 vCPUs (Intel Xeon).", "r²SCAN bands of the undoped cell in VASP (30 atoms): 907 s on 16 vCPUs (AMD EPYC).", "TASK bands of the doped cell in VASP (30 atoms): 1,322 s on 32 vCPUs (AMD EPYC).", "TASK bands of the undoped cell in VASP (30 atoms): 1,101 s on 16 vCPUs (AMD EPYC).", "LAK bands of the doped cell in VASP (30 atoms): 711 s on 32 vCPUs (AMD EPYC).", "LAK bands of the undoped cell in VASP (30 atoms): 1,104 s on 16 vCPUs (AMD EPYC).", "HSE06 bands of the doped cell in VASP (30 atoms): 7,974 s on 32 vCPUs (AMD EPYC).", "HSE06 bands of the undoped cell in VASP (30 atoms): 2,550 s on 32 vCPUs (AMD EPYC)."]}